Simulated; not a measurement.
{"formula": "In2GeTe4", "space_group": "I-42m", "property": "optical response and colour of a metal", "method": {"name": "r²SCAN+rVV10", "program": "dft", "known_error": "In our tests on 21 metals, its reflectance near 633 nm missed the measured one by 4 percentage points in the median, but by 19 to 28 in copper, TiN and AuAl₂, and in an earlier test by 38 in VN."}, "notes": ["The spectrum is that of independent particles, without local fields or spin–orbit coupling. The free electrons' damping isn't calculated, but taken as 0.1 eV. The transitions between bands are smeared by 0.1 eV, and their lifetimes, which would smooth peaks and dips, are left out.", "A reflectance is a flat surface's at normal incidence, and the colour is that of its mirror reflection in daylight. They and ε are means over polarisations. The film is free-standing and has that mean ε, and the sunlight is AM1.5G. The sphere is far smaller than the wavelength, and a value for a range is a mean over photon energy. The dip is the lowest clear local minimum from 390 to 750 nm, and its place is only rough."], "caution": "Some of these results are doubtful; see the notes after them.", "values": {"unscreened_plasma_energy_of_free_electrons_eV": null, "polarisation_of_plasmon_and_onset": "none, as they are those of the mean ε", "lowest_plasmon_eV": null, "interband_onset_eV": 1.06, "reflectance_percent": {"450 nm": 39, "550 nm": 36, "633 nm": 35, "650 nm": 34}, "permittivity_at_633_nm": {"ε1": 13, "ε2": 6.0}, "dip_in_reflectance": {"wavelength_nm": 740, "reflectance_percent": 33}, "interband_ε2": {"0.5 eV": 0.0, "0.75 eV": 0.01, "1 eV": 0.22, "1.25 eV": 6.2, "1.5 eV": 6.7, "2 eV": 6.2, "3 eV": 9.6, "5 eV": 9.1}, "colour_CIELAB": {"L*": 67, "a*": -3, "b*": -2, "C*": 4}, "sunlight_absorbed_by_an_opaque_piece_percent": 64, "daylight_through_a_10_nm_film_percent": 42, "width_of_hyperbolic_range_eV": 0.0, "absorption_of_a_small_sphere_in_water_um2_per_um3": {"400 to 700 nm": 8.0, "700 to 1350 nm": 2.3}, "mean_interband_ε2_from_800_to_2500_nm": 2.7}, "structure": {"cell": {"a": 6.245, "c": 12.823}, "sites": [["In", "4d", 0, 0.5, 0.25], ["Ge", "2a", 0, 0, 0], ["Te", "8i", 0.2165, 0.2165, 0.3846]], "relaxed_in": "r²SCAN+rVV10", "starting_structure": "a calculated one from the Alexandria database"}, "ground_state": {"method": "r²SCAN+rVV10", "program": "dft", "energy_above_hull_meV_per_atom": 114, "magnetic_order": "none"}, "notes_on_the_results": {"notes": ["In this method it is a semimetal, whose few free carriers depend on how the Fermi level is smeared. Their plasma energy comes out about 0.2 eV, which is too rough to count as a value, and the plasmon gets none either.", "Up to 8 eV, the mean ε₂ of the transitions between bands has local peaks of 7.1 at 1.4 eV, 12 at 2.6 eV and 15 at 3.7 eV. It first reaches 1 at 1.06 eV.", "The absorption of a small sphere of it in water has no strong, clear peak between 0.5 and 5 eV, but rises to 58 μm² per μm³ by 5 eV. The sphere's plasmon needs ε₁ near −3.5 and a small ε₂.", "From 4.18 eV to 4.45 eV, ε₁ is negative for one polarisation and positive for another. But to count as hyperbolic it has to be larger in size than ε₂ in both, and no such range is 0.05 eV wide. Within that stretch it comes nearest at 4.41 eV, where ε is −0.81 + 12i across c and 1.1 + 15i along c.", "The remaining notes are on the crystal's structure and ground state.", "The ground state's bands, in r²SCAN+rVV10, touch or overlap only slightly, and that functional can close a real gap."]}, "run_times": {"this_property": ["r²SCAN+rVV10 single point with independent-particle optics (7 atoms, 245 k-points, 67 empty bands): 14 min on 4 vCPUs (AMD EPYC)."]}}